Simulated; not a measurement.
{"formula": "NiPd3", "space_group": "Pmm2", "property": "optical response and colour of a metal", "method": {"name": "r²SCAN", "program": "dft", "known_error": "In our tests on 21 metals, its reflectance near 633 nm missed the measured one by 4 percentage points in the median, but by 19 to 28 in copper, TiN and AuAl₂, and in an earlier test by 38 in VN."}, "notes": ["The spectrum is that of independent particles, without local fields or spin–orbit coupling. The free electrons' damping isn't calculated, but taken as 0.1 eV. The transitions between bands are smeared by 0.1 eV, and their lifetimes, which would smooth peaks and dips, are left out.", "A reflectance is a flat surface's at normal incidence, and the colour is that of its mirror reflection in daylight. They and ε are means over polarisations. The film is free-standing and has that mean ε, and the sunlight is AM1.5G. The sphere is far smaller than the wavelength, and a value for a range is a mean over photon energy.", "These are the figures of the magnetic order that is given, and can change much with that order. The plasma energy and colour can be far off if the moments are false.", "The lowest plasmon is taken as the first energy at which ε₁ rises through zero with an ε₂ under 2, or under 5 if that zero is sharp. The strongest peak of energy loss can lie far higher.", "The remaining notes are on the crystal's structure and ground state.", "r²SCAN can give a metal moments that are too large, or that the real one lacks, and can choose the wrong order."], "structure": {"cell": {"a": 2.723, "b": 4.486, "c": 4.649}, "sites": [["Ni", "1a", 0, 0, 0], ["Pd", "1b", 0, 0.5, 0.3266], ["Pd", "1c", 0.5, 0, 0.4928], ["Pd", "1d", 0.5, 0.5, 0.8326]], "relaxed_in": "r²SCAN", "starting_structure": "a calculated one from the Alexandria database"}, "values": {"unscreened_plasma_energy_of_free_electrons_eV": 5.27, "least_unscreened_plasma_energy_over_polarisations_eV": 4.36, "polarisation_of_plasmon_and_onset": "along a", "lowest_plasmon_eV": 7.76, "interband_onset_eV": null, "reflectance_percent": {"450 nm": 61, "550 nm": 64, "633 nm": 67, "650 nm": 67}, "permittivity_at_633_nm": {"ε1": -12, "ε2": 20}, "interband_ε2": {"0.5 eV": 115, "0.75 eV": 70, "1 eV": 44, "1.25 eV": 32, "1.5 eV": 26, "2 eV": 19, "3 eV": 12, "5 eV": 5.4}, "plasmonic_quality_−ε1/ε2_at_633_nm": 0.58, "colour_CIELAB": {"L*": 84, "a*": 0, "b*": 3, "C*": 3}, "sunlight_absorbed_by_an_opaque_piece_percent": 30, "daylight_through_a_10_nm_film_percent": 22, "width_of_hyperbolic_range_eV": 0.0, "absorption_of_a_small_sphere_in_water_um2_per_um3": {"400 to 700 nm": 16, "700 to 1350 nm": 3.7}, "mean_interband_ε2_from_800_to_2500_nm": 53}, "ground_state": {"method": "r²SCAN", "program": "dft", "energy_above_hull_meV_per_atom": 76, "magnetic_order": "ferromagnetic"}, "notes_on_the_results": {"notes": ["The free electrons' plasma energy is 5.27 eV (6.0 along a, 4.4 along b and 5.3 along c). The plasmon is given for light polarised along a, where the crystal conducts best. With the transitions between bands, the lowest plasmon lies at 7.76 eV, where that polarisation's ε₁ rises through zero and ε₂, with the free electrons' part, is 1.7. By axis, the lowest plasmons are: 7.76 eV along a, 7.60 eV along b and 7.86 eV along c.", "For light polarised along a, the ε₂ of the transitions between bands is already over 1 at 0.3 eV, the lowest energy that is looked at, so no onset is given. A clear window, in which it stays under 1 just above the plasmon, is looked for only where the plasmon lies under 5 eV.", "At 633 nm, depending on the polarisation, it reflects 69% along a, 62% along b and 69% along c, a contrast of 7 points.", "The absorption of a small sphere of it in water has no strong, clear peak between 0.5 and 5 eV, but rises to 95 μm² per μm³ by 5 eV. The sphere's plasmon needs ε₁ near −3.5 and a small ε₂.", "From 7.61 eV to 7.85 eV, ε₁ is negative for one polarisation and positive for another. But to count as hyperbolic it has to be larger in size than ε₂ in both, and no such range is 0.05 eV wide. Within that stretch it comes nearest at 7.72 eV, where ε is −0.06 + 1.7i along a, 0.16 + 1.6i along b and −0.19 + 1.8i along c.", "The remaining notes are on the crystal's structure and ground state.", "The crystal lies 76 meV per atom above another structure of this formula, one built by analogy with a form of NiPdPt₂, in space group P4/mmm."]}, "run_times": {"this_property": ["r²SCAN single point with independent-particle optics (4 atoms, 3,584 k-points, 896-point k-mesh for the optics, 77 bands, k·p interpolation between the k-points, spin-polarised): 2.4 min on 16 vCPUs (Intel Xeon)."]}}